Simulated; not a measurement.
{"what": "The passage of one W atom through graphene with a single C vacancy, at 2% biaxial tension.", "series": ["Metals through graphene with a single C vacancy, at 2% biaxial tension (the metal changes)", "W through graphene with a single C vacancy, under biaxial tension (the strain changes)"], "method": "Plane-wave PAW DFT in our DFT code, with a smooth cutoff about 390 eV, Gaussian smearing of 0.05 eV, a dipole correction and a search for lower electronic states at each minimum and top. Structures, and every value that names no other method, are from r²SCAN+rVV10 on a shifted 2×2 k-mesh, at its own lattice constant. The values of HSE06+rVV10, rev-vdW-DF2, RPBE are single points at those structures, and not their own minima or saddles. HSE06's rVV10 has our DFT code's own fitted damping. RPBE has no dispersion. Each value under energies includes the change that r²SCAN+rVV10 gave on a shifted 4×4 k-mesh. The periodic cell is neutral, with one guest, and the sheet free-standing, with no substrate, metal film or field. Energies are static, with no zero-point or thermal terms, and with collinear spin and no spin–orbit coupling.", "search": "The learned potential PET-MAD-S 1.6 proposed the structures: it dropped the atom on up to ten spots of each face (or of one, where they're alike) and put it at 16 random places in the sheet, all within 2.3 Å of the defect's middle, and relaxed 12 ways through, of which 1 had its minima relaxed in DFT. The minima and tops given here were then relaxed in r²SCAN+rVV10, with every atom free and the cell fixed, the tops by a climbing elastic band. The atom was also dropped into the widest channel in r²SCAN+rVV10 itself. The path is the lowest over all those hops, which may be joined through copies by symmetry. Hops that looked far lower than the highest weren't climbed. No path was tried on which the atom stays behind in place of one of the sheet's, so a lower route may exist.", "lab_check": "The barriers are unchecked, as we found no measured one for a metal's passage through a known opening. Against related measurements, mostly on supported sheets or bulk crystals, r²SCAN+rVV10 missed two of our marks. Taking a top under the free atom's energy plus 0.3 eV as passable, it gave 4 of 5 reported outcomes (3 of them inferred with DFT's help), but not the only one that was blocked, Au at bilayer silica. For K on graphene it gave a binding 46% (0.46 eV) stronger, and a height just over 7% lower, than those on graphite, against marks of 25% and 7%. It met our marks on 6 bond lengths in graphene's holes (1.2% off on average; 4 are EXAFS fits of N-doped carbon powders) and on adatoms' sites and magnetism (5 of 6 right, but not Co's site).", "known_errors": "The search can miss a lower path or minimum. A second one, with other random starts and twice the effort, moved 5 of 58 random cases' barriers by over 0.1 eV: one down by 0.4 eV (53%), and four up by 8 to 14%. Another learned potential led DFT to a barrier over 0.1 eV lower in 2 of 27 (by 4 to 5%), and to such a deeper minimum in 1 of 28 (by 7% of its binding). Cells about twice as large moved 10 barriers by 0.05 eV on average (1.5% of their mean, but 45% of the smallest), and their binding energies by up to 7%, though the cases that depend most on the k-mesh weren't among them. In 4 cases VASP, on the same structures, differed by up to 0.02 eV in the barrier (at most 8%) and up to 0.13 eV in the binding energy (29% of that one).", "definitions": "A minimum counts if the guest has pulled none of the sheet's atoms from its place and lies within 3.1 Å of the defect's axis, or else only where no other was found. A landing is the lowest such one that an atom dropped from that side relaxed into, which can lie within the sheet, or at which the proposed paths stopped at over 0.5 Å from the middle on that side, if the way from there has the same top. A barrier is the path's top over that landing, so it leaves out the energy to get away again afterwards. The binding energy is the free atom's and the empty sheet's, less that of the deepest minimum that counts, which needn't lie on the path. A height is over the sheet's middle plane, as that lies about the atom. The solid metal is bcc W.", "empty_sheet": {"cell": "C71", "unstrained_lattice_constant_A": 2.455, "faces_are_alike": true, "widest_straight_channel_radius_to_the_nuclei_A": 1.55, "buckling_A": 0.01, "cell_moment_muB": {"r²SCAN+rVV10": 2.0, "HSE06+rVV10": 2.0, "rev-vdW-DF2": 2.0, "RPBE": 2.0}, "work_function_of_the_upper_face_eV": 4.54, "about": "This is the lowest form that was found from starts near the plain cut. One whose atoms have hopped to other sites could be lower.", "largest_move_as_the_opening_relaxed_A": 0.15}, "free_atom_moment_muB": {"r²SCAN+rVV10": 6.0, "HSE06+rVV10": 6.0, "rev-vdW-DF2": 6.0, "RPBE": 6.0}, "outcome": "In r²SCAN+rVV10 the opening holds the atom 8.2 eV more tightly than the perfect sheet does, so getting away costs more than passing.", "energies": {"barrier_from_above_eV": {"r²SCAN+rVV10": 3.61, "HSE06+rVV10": 3.58, "rev-vdW-DF2": 3.72, "RPBE": 3.87}, "binding_energy_eV": {"r²SCAN+rVV10": 8.92, "HSE06+rVV10": 9.21, "rev-vdW-DF2": 9.42, "RPBE": 8.35}, "top_over_the_free_atom_eV": {"r²SCAN+rVV10": -5.32, "HSE06+rVV10": -5.62, "rev-vdW-DF2": -5.7, "RPBE": -4.47}, "deepest_minimum_over_the_solid_metal_eV": {"r²SCAN+rVV10": -0.57}, "top_over_the_solid_metal_eV": {"r²SCAN+rVV10": 3.04}, "deepest_minimum_over_an_adatom_on_the_perfect_sheet_eV": {"r²SCAN+rVV10": -8.21, "HSE06+rVV10": -8.54, "rev-vdW-DF2": -8.61, "RPBE": -8.18}, "top_over_an_adatom_on_the_perfect_sheet_eV": {"r²SCAN+rVV10": -4.6, "HSE06+rVV10": -4.95, "rev-vdW-DF2": -4.89, "RPBE": -4.31}}, "agreement": {"barrier_from_above": "The 4 functionals span 0.29 eV (8% of r²SCAN+rVV10's value), and agree on the sign.", "binding_energy": "The 4 functionals span 1.07 eV (12% of r²SCAN+rVV10's value), and agree on the sign.", "top_over_the_free_atom": "The 4 functionals span 1.23 eV (23% of r²SCAN+rVV10's value), and agree on the sign."}, "rates": {"about": "log₁₀ of the passages a second of an atom at the upper landing, by Arrhenius's law with an assumed, and not calculated, attempt frequency of 10¹³ per second. It leaves out getting away on the far side, and the atom's leaving by easier ways.", "at_100_C": {"r²SCAN+rVV10": -35.8, "HSE06+rVV10": -35.4, "rev-vdW-DF2": -37.2, "RPBE": -39.3, "spread_in_decades": 3.9}, "at_400_C": {"r²SCAN+rVV10": -14.0, "HSE06+rVV10": -13.8, "rev-vdW-DF2": -14.9, "RPBE": -16.0, "spread_in_decades": 2.2}}, "landing_from_above": {"height_A": 1.27, "nearest_neighbours_A": {"C": [1.93, 1.93, 1.93]}, "guest_hirshfeld_moment_muB": 1.49, "guest_bader_charge_e": 1.32, "largest_move_of_a_sheet_atom_A": 0.41, "cell_moment_muB": {"r²SCAN+rVV10": 2.0, "HSE06+rVV10": 2.0, "rev-vdW-DF2": 2.0, "RPBE": 2.0}, "work_function_of_the_upper_face_eV": 3.81}, "top_of_the_path": {"height_A": 0.07, "nearest_neighbours_A": {"C": [1.84, 1.85, 1.86, 2.56, 2.57]}, "guest_hirshfeld_moment_muB": 1.39, "guest_bader_charge_e": 1.54, "largest_move_of_a_sheet_atom_A": 0.84, "cell_moment_muB": {"r²SCAN+rVV10": 2.0, "HSE06+rVV10": 2.0, "rev-vdW-DF2": 2.0, "RPBE": 2.0}, "work_function_of_the_upper_face_eV": 4.34, "energy_of_bending_the_sheet_alone_eV": 2.34}, "path": {"about": "From above to below, in r²SCAN+rVV10, without the finer mesh. Energies count from the landing from above, and the images' include the smearing's entropy.", "steps": [{"minimum_eV": 0.0, "height_A": 1.27, "nearest_neighbours_A": {"C": [1.93, 1.93, 1.93]}}, {"hop": "climbed", "top_eV": 3.6, "images_height_A": [1.27, 1.12, 0.07, -1.06, -1.27], "images_eV": [0.0, 0.37, 3.6, 0.56, 0.0], "images_cell_moment_muB": [2.0, 2.0, 2.0, 2.0, 2.0]}, {"minimum_eV": 0.0, "height_A": -1.27, "nearest_neighbours_A": {"C": [1.93, 1.93, 1.93]}}], "crosses_this_far_from_the_axis_A": 0.1}, "structures": {"about": "Cartesian positions in Å, from r²SCAN+rVV10, of the guest and of 24 of the sheet's atoms about its way.", "cell": [[15.023, 0.0, 0.0], [-7.512, 13.01, 0.0], [0.0, 0.0, 14.0]], "empty": ["C 1.31 -0.76 0.00", "C -1.23 2.18 0.00", "C 0.05 1.59 0.00", "C -1.24 3.63 0.00", "C 1.23 -2.16 0.00", "C 2.50 -2.89 0.00", "C 2.49 0.01 0.00", "C 3.75 -0.72 0.00", "C 1.28 2.21 0.00", "C 2.52 1.47 0.00", "C 0.01 4.36 0.00", "C 1.27 3.66 0.00", "C 3.75 -2.16 0.00", "C 3.76 2.17 0.00", "C -3.77 -0.74 0.00", "C -3.77 -2.18 0.00", "C -2.53 -2.93 0.00", "C -2.50 -0.02 0.00", "C -1.35 -0.83 0.00", "C -3.74 2.16 0.00", "C -2.49 1.44 0.00", "C 0.00 -4.34 0.00", "C -1.28 -2.21 0.00", "C -0.01 -2.92 0.00"], "landing_from_above": ["W 0.00 0.00 1.47", "C 1.39 -0.80 0.40", "C -1.28 2.22 0.15", "C 0.00 1.61 0.39", "C -1.27 3.65 0.01", "C 1.29 -2.22 0.16", "C 2.53 -2.92 0.02", "C 2.56 -0.01 0.16", "C 3.79 -0.73 0.02", "C 1.28 2.22 0.15", "C 2.52 1.46 0.12", "C 0.00 4.36 -0.01", "C 1.27 3.65 0.01", "C 3.77 -2.18 0.00", "C 3.76 2.17 0.01", "C -3.79 -0.73 0.01", "C -3.77 -2.18 -0.01", "C -2.53 -2.92 0.01", "C -2.56 -0.01 0.15", "C -1.39 -0.80 0.39", "C -3.76 2.17 0.00", "C -2.52 1.46 0.12", "C 0.00 -4.35 0.01", "C -1.29 -2.22 0.15", "C 0.00 -2.91 0.12"], "top_of_the_path": ["W 0.05 -0.05 0.12", "C 1.55 -0.92 0.79", "C -1.28 2.29 -0.20", "C 0.03 1.77 -0.13", "C -1.28 3.70 -0.11", "C 1.32 -2.27 0.32", "C 2.54 -2.96 0.10", "C 2.60 -0.02 0.37", "C 3.82 -0.73 0.13", "C 1.31 2.31 0.08", "C 2.53 1.48 0.23", "C 0.00 4.40 -0.04", "C 1.29 3.71 0.04", "C 3.79 -2.19 0.09", "C 3.77 2.18 0.13", "C -3.83 -0.74 -0.13", "C -3.80 -2.20 -0.07", "C -2.56 -2.98 -0.02", "C -2.60 -0.03 -0.28", "C -1.50 -0.93 -0.39", "C -3.76 2.17 -0.16", "C -2.52 1.46 -0.25", "C 0.00 -4.36 0.06", "C -1.33 -2.29 -0.08", "C -0.01 -2.94 0.13"]}, "run_times": ["relaxation with r²SCAN+rVV10 in our DFT code (2 atoms): 4 s on 8 vCPUs (AMD EPYC).", "starting structures, relaxed by the learned potential PET-MAD-S 1.6 (71 atoms): 61 s on 4 vCPUs (AMD EPYC).", "r²SCAN+rVV10 relaxations in our DFT code, with searches for lower electronic states, 17 runs (71 to 72 atoms): 140 to 906 s each on 16 vCPUs (AMD EPYC, Intel Xeon).", "a search for resting places and paths, by the learned potential PET-MAD-S 1.6 (72 atoms): 288 s on 8 vCPUs (AMD EPYC).", "r²SCAN+rVV10 climbing elastic band in our DFT code, with a search for lower electronic states at its top (72 atoms): 1,139 s on 16 vCPUs (Intel Xeon).", "single points in our DFT code, with searches for lower electronic states, by r²SCAN+rVV10, rev-vdW-DF2, RPBE, 4 runs (1 to 72 atoms): 28 to 513 s each on 16 vCPUs (AMD EPYC, Intel Xeon).", "HSE06+rVV10 single point in our DFT code, started from r²SCAN+rVV10's, with searches for lower electronic states, 2 runs (72 atoms): 581 to 1,212 s each on 16 vCPUs (AMD EPYC, Intel Xeon).", "single points in our DFT code, with searches for lower electronic states, by r²SCAN+rVV10 (71 atoms): 108 s on 16 vCPUs (AMD EPYC).", "HSE06+rVV10 single point in our DFT code, started from r²SCAN+rVV10's, with searches for lower electronic states, 2 runs (1 to 71 atoms): 19 to 23 s each on one H200.", "r²SCAN+rVV10 relaxation of the solid metal in our DFT code (1 atoms): 7 s on 8 vCPUs (AMD EPYC)."]}